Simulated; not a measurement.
{"formula": "Mn2GaAl", "space_group": "Pmmm", "property": "optical response and colour of a metal", "method": {"name": "r²SCAN", "program": "dft", "known_error": "In our tests on 21 metals, its reflectance near 633 nm missed the measured one by 4 percentage points in the median, but by 19 to 28 in copper, TiN and AuAl₂, and in an earlier test by 38 in VN."}, "notes": ["The spectrum is that of independent particles, without local fields or spin–orbit coupling. The free electrons' damping isn't calculated, but taken as 0.1 eV. The transitions between bands are smeared by 0.1 eV, and their lifetimes, which would smooth peaks and dips, are left out.", "A reflectance is a flat surface's at normal incidence, and the colour is that of its mirror reflection in daylight. They and ε are means over polarisations. The film is free-standing and has that mean ε, and the sunlight is AM1.5G. The sphere is far smaller than the wavelength, and a value for a range is a mean over photon energy. The dip is the lowest clear local minimum from 390 to 750 nm, and its place is only rough.", "These are the figures of the magnetic order that is given, and can change much with that order. The plasma energy and colour can be far off if the moments are false.", "The lowest plasmon is taken as the first energy at which ε₁ rises through zero with an ε₂ under 2, or under 5 if that zero is sharp. The strongest peak of energy loss can lie far higher. Over 8 eV ε₁ often grazes zero, so the plasmon can be many eV wide, and another zero could have counted. Its energy hasn't been tested against measurement.", "The remaining notes are on the crystal's structure and ground state.", "r²SCAN can give a metal moments that are too large, or that the real one lacks, and can choose the wrong order.", "r²SCAN's large moments on Mn made several metals' volumes over 5% too large in our tests."], "values": {"unscreened_plasma_energy_of_free_electrons_eV": 3.59, "least_unscreened_plasma_energy_over_polarisations_eV": 2.75, "polarisation_of_plasmon_and_onset": "along b", "lowest_plasmon_eV": 16.8, "interband_onset_eV": null, "reflectance_percent": {"450 nm": 45, "550 nm": 47, "633 nm": 50, "650 nm": 51}, "permittivity_at_633_nm": {"ε1": 1.9, "ε2": 16}, "dip_in_reflectance": {"wavelength_nm": 430, "reflectance_percent": 44}, "interband_ε2": {"0.5 eV": 45, "0.75 eV": 43, "1 eV": 35, "1.25 eV": 29, "1.5 eV": 21, "2 eV": 16, "3 eV": 15, "5 eV": 9.0}, "colour_CIELAB": {"L*": 74, "a*": 1, "b*": 1, "C*": 2}, "sunlight_absorbed_by_an_opaque_piece_percent": 45, "daylight_through_a_10_nm_film_percent": 28, "width_of_hyperbolic_range_eV": 0.0, "absorption_of_a_small_sphere_in_water_um2_per_um3": {"400 to 700 nm": 14, "700 to 1350 nm": 5.1}, "mean_interband_ε2_from_800_to_2500_nm": 34}, "structure": {"cell": {"a": 2.784, "b": 3.63, "c": 5.54}, "sites": [["Mn", "2q", 0, 0, 0.2501], ["Ga", "1f", 0.5, 0.5, 0], ["Al", "1h", 0.5, 0.5, 0.5]], "relaxed_in": "r²SCAN", "starting_structure": "a calculated one from the Alexandria database"}, "ground_state": {"method": "r²SCAN", "program": "dft", "energy_above_hull_meV_per_atom": 0, "magnetic_order": "antiferromagnetic"}, "notes_on_the_results": {"notes": ["The free electrons' plasma energy is 3.59 eV (3.1 along a, 4.7 along b and 2.7 along c). The plasmon is given for light polarised along b, where the crystal conducts best. That polarisation's ε₁ first rises through zero at 2.08 eV, but with an ε₂ of 10 that is too damped to count as a plasmon. The lowest zero that is sharp, or has little loss, is the plasmon at 16.80 eV.", "For light polarised along b, the ε₂ of the transitions between bands is already over 1 at 0.3 eV, the lowest energy that is looked at, so no onset is given. A clear window, in which it stays under 1 just above the plasmon, is looked for only where the plasmon lies under 5 eV.", "At 633 nm, by axis, ε is 4.4 + 19i along a, −2.9 + 11i along b and 4.3 + 20i along c.", "The absorption of a small sphere of it in water has no strong, clear peak between 0.5 and 5 eV, but rises to 58 μm² per μm³ by 5 eV. The sphere's plasmon needs ε₁ near −3.5 and a small ε₂.", "From 0.58 eV to 2.07 eV, ε₁ is negative for one polarisation and positive for another, and that is the widest of several such stretches. But to count as hyperbolic it has to be larger in size than ε₂ in both, and no such range is 0.05 eV wide. Within that stretch it comes nearest at 0.96 eV, where ε is 10 + 32i along a, −28 + 50i along b and 10 + 32i along c.", "The remaining notes are on the crystal's structure and ground state.", "The crystal's relaxation began in space group P4/mmm with 4 atoms in the primitive cell, and didn't keep that symmetry."]}, "run_times": {"this_property": ["r²SCAN single point with independent-particle optics (8 atoms, 780 k-points, 56 empty bands, spin-polarised): 14 min on 16 vCPUs (AMD EPYC)."]}}